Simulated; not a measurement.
{"formula": "Cd2Ge7O16", "space_group": "P-4b2", "property": "spin–orbit splittings at the band edges", "method": {"name": "r²SCAN with spin–orbit coupling", "program": "dft", "known_error": "In our tests on 11 semiconductors with no atom heavier than tellurium, r²SCAN's split-off energies were typically 5% under the measured ones (in Carrier and Wei, arXiv:cond-mat/0403409), while its gaps are usually too narrow, and its spin splittings have had only one test against measurement (Sakano et al., arXiv:1205.3005)."}, "notes": ["The bands, and so the gap, were made self-consistent with spin–orbit coupling, with no atom moved.", "Coordinates of k are in the reciprocal axes of the conventional cell.", "The remaining notes are on the crystal's structure and ground state.", "The gap in r²SCAN is typically 20 to 30% too narrow, by our tests."], "structure": {"cell": {"a": 11.297, "c": 4.648}, "sites": [["Cd", "4g", 0.1636, 0.6636, 0], ["Ge", "2d", 0, 0.5, 0.5], ["Ge", "4g", 0.3648, 0.8648, 0], ["Ge", "8i", 0.0692, 0.1855, 0.4903], ["O", "8i", 0.0007, 0.3818, 0.2513], ["O", "8i", 0.03, 0.2805, 0.7729], ["O", "8i", 0.0649, 0.8611, 0.3337], ["O", "8i", 0.1735, 0.2322, 0.2295]], "relaxed_in": "r²SCAN", "starting_structure": "a calculated one from the Materials Project"}, "values": {"r²SCAN_gap_without_the_coupling_eV": 3.12, "r²SCAN_gap_with_the_coupling_eV": 3.12, "valence_top_at": "near k = (0.5, 0.5, 0.33)", "conduction_bottom_at": "Γ", "valence_spin_splitting_meV": 0, "conduction_spin_splitting_meV": 0, "conduction_spin_splitting_coefficient_α_eV_Å": "under 0.05"}, "ground_state": {"method": "r²SCAN", "program": "dft", "energy_above_hull_meV_per_atom": 12, "magnetic_order": "none"}, "notes_on_the_results": {"notes": ["Without the coupling, neither edge is a threefold level that lies clear of the other bands, so no split-off energy is given.", "Spins at the valence edge: the band's two branches lie within 1 meV of each other. The edge is a valley away from the k-points at which time reversal makes them meet, so it has no linear coefficient.", "Spins at the conduction edge: the band's two branches lie within 1 meV of each other. Near Γ they have no splitting that is linear in k, or one with a coefficient under 0.05 eV Å."]}, "run_times": {"this_property": ["r²SCAN+SOC single point with band energies (50 atoms, 16 k-points, with a search for the band edges over many further k-points): 5.2 min on 16 vCPUs (AMD EPYC)."]}}